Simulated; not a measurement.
{"formula": "YZrRh", "space_group": "Pmmn", "property": "Bader charges", "method": {"name": "r²SCAN, with Bader's analysis of the density", "program": "our DFT code", "known_error": "In our tests on over 100 crystals, our DFT code's and VASP's mean charges of an element differed by 0.01 e in the median, and by about 0.3 e at most, in perchlorates, where our DFT code's match a calculation with all the electrons."}, "notes": ["A Bader charge is not an oxidation state: in a salt it's usually smaller, and in an alloy it also counts how the atoms share the space.", "Our own script averages the atoms' charges, and gives any maximum of the density on a bond between two like atoms of a non-metal or metalloid to those atoms.", "Electrons between the atoms, as in an electride, count as an atom's unless the density has a maximum there."], "caution": "The crystal's structure or ground state is in some doubt; see the notes after the results.", "structure": {"origin_choice": 2, "cell": {"a": 3.602, "b": 4.867, "c": 7.648}, "sites": [["Y", "2a", 0.25, 0.25, 0.143], ["Zr", "2b", 0.25, 0.75, 0.4684], ["Rh", "2a", 0.25, 0.25, 0.7755]], "relaxed_in": "r²SCAN", "starting_structure": "a calculated one from the Alexandria database"}, "values": {"mean_charges_e": {"Y": 1.52, "Zr": 0.69, "Rh": -2.21}, "mean_basin_volumes_Å3": {"Y": 17.0, "Zr": 19.3, "Rh": 30.7}}, "ground_state": {"method": "r²SCAN", "program": "our DFT code", "energy_above_hull_meV_per_atom": 85, "magnetic_order": "none"}, "notes_on_the_results": {"notes": ["The remaining notes are on the crystal's structure and ground state.", "The crystal lies 85 meV per atom above another structure of this formula, one built by analogy with a form of YRhGe, in space group Pnma."]}, "run_times": {"this_property": ["Our DFT code, r²SCAN single point with Bader charges (6 atoms, 660 k-points): 32 s on 4 vCPUs (Intel Xeon)."]}}